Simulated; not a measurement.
{"formula": "Cs2Sr2NpO6", "space_group": "C2/m", "property": "Bader charges", "method": {"name": "r²SCAN+U (U = 1 eV on Np), with Bader's analysis of the density", "program": "our DFT code", "known_error": "In our tests on over 100 crystals, our DFT code's and VASP's mean charges of an element differed by 0.01 e in the median, and by about 0.3 e at most, in perchlorates, where our DFT code's match a calculation with all the electrons."}, "notes": ["A Bader charge is not an oxidation state: in a salt it's usually smaller, and in an alloy it also counts how the atoms share the space.", "Our own script averages the atoms' charges, and gives any maximum of the density on a bond between two like atoms of a non-metal or metalloid to those atoms.", "The values leave out spin–orbit coupling.", "The remaining notes are on the crystal's structure and ground state.", "The ground state's moments on neptunium are the spins alone, without the orbital moments that spin–orbit coupling brings. The real moments on neptunium, and their order, may be quite different, or they may vanish.", "With spin–orbit coupling a gap in r²SCAN+U is usually too narrow, so it needn't be nearer the real one than the gap without.", "r²SCAN+U can choose the wrong magnetic order, or give one to a crystal that really has none."], "caution": "The crystal's structure or ground state is in some doubt; see the notes after the results.", "values": {"mean_charges_e": {"Cs": 0.83, "Sr": 1.59, "Np": 2.75, "O": -1.27}, "mean_basin_volumes_Å3": {"Cs": 34.4, "Sr": 17.7, "Np": 14.3, "O": 17.5}}, "structure": {"cell": {"a": 6.348, "b": 10.736, "c": 7.222, "beta": 106.92}, "sites": [["Cs", "4g", 0, 0.1707, 0], ["Sr", "4h", 0, 0.3363, 0.5], ["Np", "2c", 0, 0, 0.5], ["O", "4i", 0.2198, 0, 0.3341], ["O", "8j", 0.1915, 0.1434, 0.6601]], "relaxed_in": "r²SCAN+U (U = 1 eV on Np)", "starting_structure": "a calculated one from the Alexandria database"}, "ground_state": {"method": "r²SCAN+U", "program": "our DFT code", "energy_above_hull_meV_per_atom": 22, "magnetic_order": "ferromagnetic", "kind_of_order_is_decided_in_this_method": false}, "notes_on_the_results": {"notes": ["The basins leave out 5% of the cell, where the density is under 0.001 electrons per bohr³.", "The remaining notes are on the crystal's structure and ground state.", "The magnetic order is undecided, since the lowest states are too close to rank with confidence."]}, "run_times": {"this_property": ["Our DFT code, r²SCAN+U single point with Bader charges (11 atoms, 192 k-points, spin-polarised): 39 s on 16 vCPUs (Intel Xeon)."]}}